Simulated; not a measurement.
{"formula": "TiGe2O6", "space_group": "C2/c", "property": "surface energy and band edges", "of": {"face": "(1 1 0)", "termination": "O, with O at 0.31 Å and Ti at 0.40 Å beneath it as cut"}, "method": {"name": "r²SCAN on a slab, with HSE06 for the band edges that are marked so", "program": "dft", "known_error": "In our tests on ten faces, ionisation energies were on average 0.4 eV off in HSE06 and 0.8 in r²SCAN, and up to 1.1 and 1.7 too low (MgO), and seven faces' affinities 0.3 and 0.4 eV off on average, and up to 0.9 and 1.2; the surface energy is untested."}, "notes": ["The band edges are the crystal's own, and leave out the face's states in the gap.", "The cut breaks 11.1 Ti–O (2.02 to 2.10 Å) bonds per nm², for the two new faces together.", "The slab is bare and stoichiometric. A learned potential (PET-OMat) chose its cut and starting positions, from which r²SCAN relaxed it, with its middle held. A reconstruction may have been missed.", "The remaining notes are on the crystal's structure and ground state.", "In a wide-gap oxide of Ti, V, Nb, Ta, Mo or W, the gap in r²SCAN is typically 0 to 15% below the measured edge of absorption, by our tests."], "caution": "Some of these results are doubtful; see the notes after them.", "structure": {"cell": {"a": 9.968, "b": 8.891, "c": 5.554, "beta": 109.84}, "sites": [["Ti", "4e", 0, 0.1019, 0.25], ["Ge", "8f", 0.2049, 0.4139, 0.2571], ["O", "8f", 0.1076, 0.0681, 0.6252], ["O", "8f", 0.1345, 0.4768, 0.9442], ["O", "8f", 0.1418, 0.23, 0.2447]], "relaxed_in": "r²SCAN", "starting_structure": "a calculated one from the Materials Project", "slab": {"atoms": 54, "thickness_A": 19.4, "surface_cell": {"a": 5.55, "b": 6.68, "gamma": 75.3}}}, "values": {"surface_energy_J_per_m2": 0.67, "ionisation_energy_eV": 7.99, "electron_affinity_eV": 4.18, "ionisation_energy_hse06_eV": 8.8, "electron_affinity_hse06_eV": 3.67, "gap_at_face_eV": 3.69, "filled_surface_states_above_valence_top_eV": 0.12, "tensile_surface_stress_averaged_over_directions_N_per_m": 1.8, "outer_atoms_move_out_from_slab_middle_A": {"O": 0.11}}, "ground_state": {"method": "r²SCAN", "program": "dft", "energy_above_hull_meV_per_atom": 51, "magnetic_order": "none"}, "notes_on_the_results": {"notes": ["The surface stress isn't converged with thickness: a thinner slab gives 2.2 N/m.", "The remaining notes are on the crystal's structure and ground state.", "The crystal's relaxation began in space group P2_1/c with 36 atoms in the primitive cell, and ended within 0.03 Å of the higher symmetry of space group C2/c."]}, "run_times": {"this_property": ["The learned potential PET-OMat, first guess at the structure, which DFT may not use (18 atoms): 11 s on 4 vCPUs (AMD EPYC).", "The learned potential PET-OMat, screening and relaxations of candidate slabs, 4 runs: from 2.6 min (at most 128 atoms, 1 face) to 14 min (at most 128 atoms, 13 faces) on 16 vCPUs, summing to 29 min.", "r²SCAN relaxation in a fixed cell, 8 runs (cell with vacuum): from 12 s (36 atoms, 9 k-points, 6 steps) to 84 s (54 atoms, 9 k-points, 8 steps) on 16 vCPUs, summing to 6.7 min.", "r²SCAN single point, 12 runs (cell with vacuum): from 14 s (54 atoms, 4 k-points) to 78 s (90 atoms, 12 k-points) on 16 vCPUs, summing to 6.3 min.", "r²SCAN single point, 4 runs: from 16 s (18 atoms, 54 k-points) to 34 s (36 atoms, 6 k-points, cell with vacuum) on 4 vCPUs (Intel Xeon), summing to 85 s.", "r²SCAN single point with band energies, 4 runs (cell with vacuum): from 53 s (54 atoms, 12 k-points, bands at 29 k-points) to 2.1 min (90 atoms, 12 k-points, bands at 22 k-points) on 16 vCPUs (Intel Xeon), summing to 6.0 min.", "r²SCAN single point with band energies, 2 runs (18 atoms, bands at 1 k-point): 16 s (30 k-points) and 17 s (36 k-points) on 4 vCPUs (Intel Xeon).", "HSE06 single point with band energies (18 atoms, 30 k-points, bands at 3 k-points): 34 s on 16 vCPUs (Intel Xeon).", "HSE06 single point, 4 runs (cell with vacuum): from 31 s (36 atoms, 6 k-points) to 2.4 min (54 atoms, 6 k-points) on 16 vCPUs, summing to 5.3 min.", "Together these used 14 vCPU-hours.", "These runs were for 4 cuts of its faces together."]}}